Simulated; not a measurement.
{"formula": "Ti5Fe4Ag", "space_group": "P4/mmm", "property": "relaxed structure and formation energy", "method": {"name": "r²SCAN", "program": "dft", "known_error": "On magnetic metals in our tests, it missed measured formation enthalpies by 0.08 eV per atom and volumes by 2% on average. Its competing phases and elements may have used any of our builds. Put on one zero, their energies agreed within 0.13 meV per atom in nine of ten, but about one magnetic run in fifty ended in another state."}, "notes": ["A learned potential took the relaxation's first steps, and DFT finished it. No distortion of lower symmetry was looked for, except any that an order of spins or orbitals brings, so the crystal may be unstable against one.", "The hull is built from a list of measured and predicted phases of these elements, in the same method. Most of those were relaxed by a learned potential and then loosely by DFT, which in a few left the potential's cell as it was.", "In our tests the cohesive energies of 22 transition metals missed by 0.4 eV per atom on average, and a compound carries its elements' errors in proportion.", "The states at the Fermi level are averaged over about 0.1 eV.", "A label such as Ti1 counts that element's sites, in the structure's order.", "The formation energy is relative to ω-Ti (lower in r²SCAN than its usual form), ferromagnetic bcc Fe and fcc Ag.", "Our list of phases has no other structure of this formula, so none was compared.", "r²SCAN puts the magnetic metals Cr, Fe and Co too low in energy beside many of their compounds, so one that has been made can seem unstable, most of all where that element is among its competing phases. In our tests, the formation energies of CoSb, Co₂P, Zr₂Co, HfCo₂, FeGe, FeSi and Cr₃Si lay about 0.1 to 0.2 eV per atom above measured ones, but those of Pt's alloys with Cr or Fe (CrPt₃, FePt, FePt₃ and Fe₃Pt) lay about as far below.", "r²SCAN can give a metal moments that are too large, or that the real one lacks, and can choose the wrong order."], "structure": {"cell": {"a": 2.975, "c": 15.791}, "sites": [["Ti", "1a", 0, 0, 0], ["Ti", "2g", 0, 0, 0.1865], ["Ti", "2g", 0, 0, 0.3733], ["Fe", "2h", 0.5, 0.5, 0.094], ["Fe", "2h", 0.5, 0.5, 0.2845], ["Ag", "1d", 0.5, 0.5, 0.5]], "relaxed_in": "r²SCAN", "before_relaxation": {"source": "a calculated one from the Alexandria database", "space_group": "P4/mmm", "cell": {"a": 2.932, "c": 16.082}, "sites": [["Ti", "1a", 0, 0, 0], ["Ti", "2g", 0, 0, 0.1844], ["Ti", "2g", 0, 0, 0.3695], ["Fe", "2h", 0.5, 0.5, 0.0921], ["Fe", "2h", 0.5, 0.5, 0.2775], ["Ag", "1d", 0.5, 0.5, 0.5]]}}, "values": {"formation_energy_eV_per_atom": -0.157, "energy_above_hull_meV_per_atom": 36, "cohesive_energy_eV_per_atom": 4.65, "band_gap_eV": 0.0, "states_at_fermi_level_per_eV_per_atom": 0.52, "unenhanced_sommerfeld_coefficient_mJ_per_K2_per_mol_of_atoms": 1.24, "density_g_per_cm3": 6.78, "volume_Å3_per_atom": 13.97, "magnetic_order": "antiferromagnetic", "kind_of_order_is_decided_in_this_method": true, "net_moment_μB_per_formula_unit": 0.0, "dimensions_of_bonding": 3, "is_polar": false, "nearest_neighbours_Å": {"Ti–Fe": 2.53, "Ti–Ag": 2.9}, "neighbours": {"Ti1": "8 Fe at 2.57 Å and 6 Ti (2 at 2.95 and 4 at 2.97 Å)", "Ti2": "8 Fe (4 at 2.56 and 4 at 2.61 Å) and 6 Ti (2 at 2.95 and 4 at 2.97 Å)", "Ti3": "4 Fe at 2.53 Å, 4 Ag at 2.90 Å and 5 Ti (1 at 2.95 and 4 at 2.97 Å)", "Fe1": "8 Ti (4 at 2.56 and 4 at 2.57 Å) and 6 Fe (5 at 2.97 and 1 at 3.01 Å)", "Fe2": "8 Ti (4 at 2.53 and 4 at 2.61 Å) and 5 Fe (4 at 2.97 and 1 at 3.01 Å)", "Ag": "8 Ti at 2.90 Å and 4 Ag at 2.97 Å"}, "shortest_distances_of_other_pairs_Å": {"Fe–Ag": 3.4}, "lowest_mixture_of_other_formulas": [{"formula": "TiFe", "space_group": "Pm-3m", "share_of_atoms": 0.8, "formation_energy_eV_per_atom": -0.228, "structure_is_from": "the Materials Project"}, {"formula": "TiAg", "space_group": "P4/nmm", "share_of_atoms": 0.2, "formation_energy_eV_per_atom": -0.054, "structure_is_from": "the Materials Project"}], "energy_above_that_mixture_meV_per_atom": 36}, "run_times": {"relaxation_and_ground_state": ["The learned potential PET-OMat, first guess at the structure, which DFT may not use (10 atoms): 7 s on 4 vCPUs (AMD EPYC).", "r²SCAN single point, 3 runs (10 atoms, spin-polarised): from 33 s (64 k-points) to 83 s (392 k-points, light settings) on 4 vCPUs (AMD EPYC), summing to 2.8 min.", "r²SCAN single point (20 atoms, 200 k-points, spin-polarised, light settings): 1.7 min on 16 vCPUs (AMD EPYC).", "r²SCAN relaxation, 5 runs: from 10 s (10 atoms, 324 k-points, 6 steps) to 90 s (20 atoms, 338 k-points, spin-polarised, 6 steps) on 16 vCPUs (AMD EPYC), summing to 3.6 min.", "r²SCAN single point, 75 runs (10 atoms): from 17 s (676 k-points) to 82 s (507 k-points, spin-polarised, light settings) on 4 vCPUs (AMD EPYC), summing to 70 min.", "r²SCAN single point, 14 runs (spin-polarised): from 13 s (10 atoms, 676 k-points) to 43 s (20 atoms, 196 k-points, light settings) on 16 vCPUs (AMD EPYC), summing to 5.5 min.", "r²SCAN relaxation, 2 runs (20 atoms, 243 k-points, spin-polarised, 6 steps): 3.5 to 4.9 min each on 16 vCPUs (AMD EPYC).", "r²SCAN single point with band energies (20 atoms, 338 k-points, bands at 126 k-points, spin-polarised): 68 s on 16 vCPUs (AMD EPYC).", "Together these used 10 vCPU-hours."]}}